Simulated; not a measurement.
{"formula": "Rb2BaHg2S4", "space_group": "C2/m", "property": "band gap", "method": {"name": "HSE06, without phonons or spin–orbit coupling, but for the values that name the coupling", "program": "dft", "known_error": "In our tests on 150 semiconductors to which it gave 1 to 4 eV, HSE06 missed the measured gap by 0.3 eV on average, and was up to about 1 eV too narrow in ionic ones."}, "notes": ["The change that spin–orbit coupling makes to the gap is from HSE06 made self-consistent with it.", "Coordinates of k are in the reciprocal axes of the conventional cell."], "structure": {"cell": {"a": 16.564, "b": 4.312, "c": 8.017, "beta": 110.87}, "sites": [["Rb", "4i", 0.1262, 0, 0.5527], ["Ba", "2a", 0, 0, 0], ["Hg", "4i", 0.3322, 0, 0.0173], ["S", "4i", 0.2113, 0, 0.1845], ["S", "4i", 0.4757, 0, 0.2573]], "relaxed_in": "r²SCAN+rVV10", "starting_structure": "a calculated one from the Alexandria database"}, "values": {"band_gap_eV": 2.09, "gap_type": "direct", "valence_top_at": "Γ", "conduction_bottom_at": "Γ", "least_direct_gap_eV": 2.09, "band_gap_with_spin_orbit_eV": 2.07, "least_direct_gap_with_spin_orbit_eV": 2.07}, "ground_state": {"method": "r²SCAN+rVV10", "program": "dft", "energy_above_hull_meV_per_atom": 43, "band_gap_eV": 1.42, "band_gap_with_spin_orbit_eV": 1.41, "magnetic_order": "none"}, "notes_on_the_results": {"notes": ["The valence bands are as high at a point near k = (0.05, 0.13, 0), to within 0.01 eV."]}, "run_times": {"this_property": ["HSE06 single point with band energies, 2 runs (9 atoms): 11 s (16 k-points, bands at 1 k-point) and 42 s (80 k-points, bands at 5 k-points) on 16 vCPUs (Intel Xeon).", "HSE06+SOC single point with band energies (9 atoms, 16 k-points, bands at 1 k-point): 75 s on 16 vCPUs (Intel Xeon).", "Together these used 34 vCPU-minutes."]}}